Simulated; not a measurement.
{"material": "amorphous Sb₃₄Ge₂₈Te₃₈", "family": "selector and phase-change alloys", "design": {"base": "Sb", "second": "Te", "second_percent": 38, "third": "Ge", "third_percent": 28, "fourth": null, "fourth_percent": 0}, "nominal_atomic_percent": {"Ge": 28.0, "Sb": 34.0, "Te": 38.0}, "method": "One cell of this glass, which learned potentials quenched from the melt and DFT then relaxed. One cell's values scatter about the glass's. The melts were cooled under a load, which was chosen to bring six trial glasses near their measured densities. So fast a quench leaves more disorder than a real glass has, and the composition may really crystallise or unmix. VASP then calculated the cells in r²SCAN+rVV10 at one k-point, without spin. A cell counts as relaxed if no force is over 0.15 eV/Å. A learned potential proposes how the ions follow a strain or a field, and directions in which it slides are pinned. That can leave one cell's modulus a fifth too high. The moduli are Voigt's averages, an upper bound. Neighbours are counted within 0.4 Å of the sum of their covalent radii but not across four-membered rings, and their means are over the atoms. The mean bond length averages each kind of bond's median. The formation energy is from the elements' crystals and molecules, whose runs had their own cutoff and k-meshes, with no correction. The electrons' responses are plain r²SCAN's. The spectrum is of independent electrons on a finer mesh, with the empty bands raised by HSE06's shift. Tauc's line is fitted where α is 100,000 to 400,000 per cm. The index is at 1550 nm, from that spectrum alone. The index leaves out the defects' absorption, below the Tauc gap or under 0.25 eV in r²SCAN. A nearly gapless cell's index can be a fifth from the others'.", "check_against_measurements": {"summary": "Against measurements on chalcogenide films and glasses, this method's mean error, and its root-mean-square error in a change, were: density 3% low and 4% (32 cases, and 1 with no value); Young's modulus 14% low and 20% (32 cases); index 7% high and 11% (18 cases); dielectric constant κ 4% high and 24% (8 cases, and 2 with no value); Tauc gap 22% low and 29% (27 cases). Over amorphous materials of all sorts, they were 1% high and 2% for 50 bond lengths, and 1% high and 13% for 53 coordination numbers. Between like materials the Tauc gap did no better than predicting no change. There were too few cases to judge dielectric constant κ. No formation energy or thermal conductivity was compared.", "properties": {"density": {"bar": "met", "least_change_taken_as_resolved": "10%"}, "Young's modulus": {"bar": "missed, with an error in a change of 20%, against a bar of 13% and 44% for predicting no change", "least_change_taken_as_resolved": "22%"}, "refractive index": {"bar": "missed, with an error in a change of 11%, against a bar of 3.5% and 22% for predicting no change", "least_change_taken_as_resolved": "13%"}, "mean bond length": {"bar": "missed, with an error in a change of 2.7% among films, against a bar of 2% and 22% for predicting no change", "least_change_taken_as_resolved": "4%"}, "mean coordination number": {"bar": "missed, with an error in a change of 13% (15% among films), against a bar of 10% and 69% for predicting no change", "least_change_taken_as_resolved": "17%"}}, "failed": {"Tauc gap, between like materials": "an error in a change of 29%, against a bar of 9% and 24% for predicting no change"}}, "atoms_in_the_cell": {"Ge": 28, "Sb": 34, "Te": 38}, "density_g_per_cm3": 5.607, "youngs_modulus_gpa": 24.635, "mean_coordination": 2.94, "mean_bond_length_angstrom": 2.754, "formation_energy_ev_per_atom": 0.073, "static_dielectric_constant": 32.535, "refractive_index": 5.01, "tauc_gap_ev": 0.525, "bulk_modulus_gpa": 20.223, "shear_modulus_gpa": 9.497, "electronic_dielectric_constant": 19.613, "hse06_gap_between_levels_at_gamma_ev": 0.695, "failures": [], "structure_from_the_learned_potential": {"cubic_cell_side_angstrom": 14.686, "positions_angstrom": {"Ge": [[4.806, 9.442, 13.726], [2.074, 11.898, 0.447], [5.758, 3.377, 8.517], [0.095, 5.736, 8.189], [11.383, 1.314, 3.925], [9.65, 1.956, 0.728], [1.269, 3.561, 8.44], [8.474, 13.057, 2.34], [1.327, 8.34, 13.368], [13.179, 5.888, 6.228], [4.101, 4.657, 5.49], [10.412, 11.637, 11.203], [3.278, 1.193, 3.001], [2.351, 3.146, 6.284], [10.916, 5.328, 2.195], [3.82, 6.781, 6.769], [0.878, 12.681, 2.524], [11.368, 8.885, 4.025], [14.416, 1.719, 7.883], [4.052, 10.639, 11.638], [6.669, 9.979, 0.577], [9.31, 4.32, 11.623], [0.665, 11.961, 13.132], [7.673, 4.554, 9.757], [0.479, 3.284, 4.51], [5.78, 10.666, 2.758], [11.056, 5.589, 10.221], [10.392, 7.984, 10.047]], "Sb": [[8.492, 7.977, 0.905], [13.032, 11.645, 14.323], [4.012, 12.602, 8.539], [5.821, 4.452, 14.22], [0.919, 14.219, 6.303], [13.191, 13.704, 10.595], [10.141, 10.036, 1.989], [11.36, 13.483, 12.873], [1.025, 14.222, 11.89], [11.779, 9.208, 13.619], [7.442, 10.792, 8.748], [2.442, 6.283, 12.123], [9.801, 0.972, 8.706], [3.976, 8.888, 3.716], [12.282, 9.758, 10.791], [5.167, 6.916, 12.746], [1.37, 10.109, 11.39], [8.125, 11.035, 4.09], [4.718, 9.824, 9.16], [4.332, 13.236, 0.076], [2.731, 9.318, 0.731], [6.591, 7.06, 10.184], [0.446, 0.973, 14.28], [5.069, 6.795, 2.012], [0.136, 10.246, 6.128], [7.37, 1.057, 13.092], [7.029, 0.526, 5.615], [0.297, 3.283, 12.545], [7.048, 13.59, 11.167], [10.853, 10.318, 6.266], [7.938, 10.667, 11.596], [13.024, 11.804, 2.749], [4.664, 13.222, 3.058], [4.199, 13.325, 11.465]], "Te": [[9.818, 14.576, 5.713], [3.308, 1.192, 0.159], [12.898, 12.438, 5.725], [10.786, 14.188, 1.849], [13.778, 7.384, 14.301], [13.687, 6.023, 10.545], [7.583, 6.722, 3.251], [12.938, 2.995, 6.081], [12.764, 8.664, 7.518], [1.175, 12.334, 8.545], [12.097, 2.794, 14.579], [6.953, 0.543, 8.826], [9.814, 1.705, 11.706], [2.284, 11.833, 4.554], [10.781, 6.434, 4.677], [3.748, 4.439, 2.933], [8.683, 4.666, 14.184], [12.836, 1.746, 10.016], [1.673, 7.927, 7.84], [9.517, 3.174, 3.172], [8.744, 8.33, 7.961], [2.316, 2.631, 10.635], [8.006, 12.141, 14.568], [0.462, 5.983, 4.436], [9.87, 4.544, 8.125], [13.986, 9.13, 3.454], [6.862, 0.465, 2.604], [10.426, 12.821, 8.865], [4.236, 5.65, 9.074], [2.025, 4.655, 14.36], [8.77, 7.943, 12.12], [13.327, 4.14, 2.053], [3.502, 0.814, 6.459], [5.618, 2.879, 11.857], [0.647, 0.594, 3.135], [5.539, 8.601, 6.091], [6.107, 12.576, 5.901], [6.584, 4.192, 6.046]]}}, "structure_relaxed_by_dft": {"cubic_cell_side_angstrom": 14.834, "positions_angstrom": {"Ge": [[4.747, 10.517, 14.168], [1.959, 11.965, 0.574], [5.757, 3.374, 8.569], [0.033, 5.74, 8.327], [11.402, 1.69, 3.825], [9.685, 2.165, 0.535], [1.262, 3.622, 8.8], [8.742, 13.217, 2.297], [1.581, 8.4, 13.436], [13.008, 5.748, 6.537], [4.033, 4.731, 5.638], [10.619, 11.684, 11.183], [3.201, 1.518, 3.043], [2.485, 3.153, 6.742], [10.842, 5.571, 2.183], [3.72, 6.856, 6.94], [0.648, 13.318, 2.27], [11.484, 8.998, 3.974], [14.696, 1.623, 8.33], [4.141, 10.817, 11.742], [6.825, 10.028, 0.543], [9.332, 4.191, 11.628], [0.748, 11.973, 13.288], [7.651, 4.526, 9.83], [0.537, 3.286, 5.193], [6.033, 10.787, 2.771], [11.041, 5.557, 10.25], [10.449, 7.995, 10.147]], "Sb": [[8.573, 7.908, 0.912], [13.172, 11.611, 14.338], [4.004, 12.518, 8.489], [5.738, 4.295, 14.216], [0.992, 14.351, 6.412], [13.469, 13.888, 10.835], [10.194, 10.074, 1.918], [11.524, 13.499, 12.957], [1.095, 14.328, 12.21], [12.047, 9.077, 13.639], [7.582, 10.833, 8.775], [2.68, 6.29, 12.273], [10.163, 0.931, 8.669], [4.052, 9.149, 3.78], [12.448, 9.703, 10.818], [5.402, 6.891, 13.011], [1.469, 10.197, 11.481], [8.383, 11.189, 4.071], [4.866, 9.829, 9.306], [4.322, 13.123, 14.811], [2.789, 9.412, 0.755], [6.595, 7.014, 10.351], [0.366, 0.946, 14.578], [5.036, 6.972, 2.119], [0.253, 10.253, 5.866], [7.59, 0.729, 13.127], [7.133, 0.576, 5.601], [0.347, 3.329, 12.835], [7.113, 13.697, 10.943], [11.078, 10.383, 6.291], [8.095, 10.843, 11.622], [13.076, 11.967, 2.582], [4.801, 13.254, 2.916], [4.23, 13.521, 11.326]], "Te": [[9.974, 0.115, 5.687], [3.095, 1.297, 0.413], [13.104, 12.377, 5.64], [11.037, 14.503, 1.902], [14.167, 7.39, 14.331], [13.622, 5.794, 10.724], [7.557, 6.964, 3.366], [13.099, 2.718, 6.463], [13.046, 8.671, 7.39], [1.171, 12.238, 8.441], [12.131, 3.105, 14.657], [7.279, 0.778, 8.778], [9.997, 1.615, 11.765], [2.007, 12.316, 4.391], [10.795, 6.608, 4.689], [3.674, 4.556, 3.093], [8.637, 4.634, 14.149], [13.126, 1.834, 10.467], [1.599, 7.977, 8.099], [9.346, 3.368, 2.967], [8.906, 8.395, 8.028], [2.415, 2.704, 10.956], [8.192, 12.232, 14.717], [0.111, 5.812, 4.633], [9.811, 4.43, 8.204], [14.06, 9.242, 3.216], [6.97, 0.35, 2.553], [10.604, 12.882, 8.811], [4.264, 5.67, 9.203], [2.21, 4.742, 14.553], [8.838, 8.093, 12.206], [13.22, 4.306, 2.133], [3.547, 0.766, 6.729], [5.656, 2.466, 12.041], [0.546, 1.323, 3.41], [5.55, 8.575, 6.184], [6.262, 12.8, 5.914], [6.538, 4.357, 6.137]]}}, "run_times": ["melt and quench on a learned NEP in LAMMPS, and an anneal on PET-MAD-S 1.6, 6 runs (100 atoms): 755 to 1,172 s each on 4 vCPUs (AMD EPYC, Intel Xeon).", "r²SCAN+rVV10 relaxation in VASP, 6 runs (100 atoms): 579 to 1,487 s each on 16 vCPUs (AMD EPYC, Intel Xeon).", "r²SCAN response to a field in VASP, 2 runs (100 atoms): 2,392 to 7,117 s each on 16 vCPUs (AMD EPYC).", "r²SCAN+rVV10 force constants in VASP, 2 runs (100 atoms): 467 to 962 s each on 16 vCPUs (AMD EPYC).", "r²SCAN+rVV10 elastic constants in VASP, 6 runs (100 atoms): 964 to 1,705 s each on 16 vCPUs (AMD EPYC, Intel Xeon).", "HSE06 levels in VASP, 4 runs (100 atoms): 145 to 224 s each on 16 vCPUs (AMD EPYC).", "r²SCAN optical spectrum in VASP, 4 runs (100 atoms): 332 to 725 s each on 16 vCPUs (AMD EPYC, Intel Xeon).", "r²SCAN response to a field in VASP, with no result, 2 runs: 81 to 88 s each on 16 vCPUs (AMD EPYC)."]}